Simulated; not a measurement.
{"formula": "GaSe", "space_group": "R3m", "property": "spin–orbit splittings at the band edges", "method": {"name": "r²SCAN with spin–orbit coupling", "program": "dft", "known_error": "In our tests on 11 semiconductors with no atom heavier than tellurium, r²SCAN's split-off energies were typically 5% under the measured ones (in Carrier and Wei, arXiv:cond-mat/0403409), while its gaps are usually too narrow, and its spin splittings have had only one test against measurement (Sakano et al., arXiv:1205.3005)."}, "notes": ["The bands, and so the gap, were made self-consistent with spin–orbit coupling, with no atom moved.", "Coordinates of k are in the reciprocal axes of the conventional cell.", "The remaining notes are on the crystal's structure and ground state.", "The gap in r²SCAN+rVV10 is typically 20 to 30% too narrow, by our tests."], "values": {"r²SCAN_gap_without_the_coupling_eV": 1.46, "r²SCAN_gap_with_the_coupling_eV": 1.44, "valence_top_at": "zone-boundary point k = (0, 0, 1.5)", "conduction_bottom_at": "zone-boundary point k = (0, 0, 1.5)", "valence_spin_splitting_meV": 0, "valence_spin_splitting_coefficient_α_eV_Å": "under 0.05", "conduction_spin_splitting_meV": 0, "conduction_spin_splitting_coefficient_α_eV_Å": "under 0.05"}, "measured": ["Measured: band gap 2.0 eV."], "structure": {"cell": {"a": 3.755, "c": 24.095}, "sites": [["Ga", "3a", 0, 0, 0], ["Ga", "3a", 0, 0, 0.1009], ["Se", "3a", 0, 0, 0.2853], ["Se", "3a", 0, 0, 0.4823]], "relaxed_in": "r²SCAN+rVV10", "starting_structure": "a calculated one from the Materials Project"}, "ground_state": {"method": "r²SCAN+rVV10", "program": "dft", "energy_above_hull_meV_per_atom": 0, "magnetic_order": "none"}, "notes_on_the_results": {"notes": ["Without the coupling, neither edge is a threefold level that lies clear of the other bands, so no split-off energy is given.", "Spins at the valence edge: the band's two branches lie within 1 meV of each other. Near the zone-boundary point k = (0, 0, 1.5) they have no splitting that is linear in k, or one with a coefficient under 0.05 eV Å.", "Spins at the conduction edge: the band's two branches lie within 1 meV of each other. Near the zone-boundary point k = (0, 0, 1.5) they have no splitting that is linear in k, or one with a coefficient under 0.05 eV Å."]}, "run_times": {"this_property": ["r²SCAN single point, 2 runs (4 atoms): 2 s (100 k-points) and 12 s (400 k-points) on 4 vCPUs.", "r²SCAN single point with band energies, 3 runs (4 atoms, 100 k-points): from 3 s (bands at 12 k-points) to 10 s (bands at 25 k-points) on 4 vCPUs, summing to 19 s.", "r²SCAN+SOC single point with band energies (4 atoms, 100 k-points, with a search for the band edges): 26 s on 16 vCPUs (AMD EPYC).", "Together these used 9.1 vCPU-minutes."]}}